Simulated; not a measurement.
{"formula": "Pb(OH)I", "space_group": "Pnma", "property": "point defect", "of": {"defect": "S on O's site"}, "method": {"name": "HSE06 supercell at one k-point, with the atoms held where r²SCAN left them after a search in PBEsol, and corrected for its size", "program": "VASP 6.6.1, with our DFT code for the band gap and the permittivities, and pydefect 0.10.1 for the correction", "known_error": "This sort of defect wasn't checked systematically, but donors' levels deeper than 0.1 eV were 0.3 eV from measured ones on average, and anion vacancies' 0.5 eV; it binds localised holes less deeply than our study in r²SCAN, by up to 2 eV in the widest gaps."}, "notes": ["Charges from +4 to −2 were calculated, in a supercell of 64 atoms whose images lie 11.6 Å apart. There, at one mean-value k-point, away from Γ, VASP relaxed 30 defect structures with PBEsol, and then, with r²SCAN, the best at each charge that the defect held. A relaxation stops, often at its first step in the second functional, once it is predicted to gain under 4 meV more in the first or 8 meV in the second, and that gain is counted. One that runs out of steps may have up to 50 meV left. The size correction (after Kumagai and Oba) uses a static permittivity of 16 to 40 by axis.", "An electron that might trap itself beside it wasn't sought. Only the nearest neighbours are listed, so longer bonds may be left out.", "In such a compound of Pb, HSE06's gap may be too wide as well as too narrow, and the levels' depths err with it.", "The remaining notes are on the crystal's structure and ground state.", "The gap in r²SCAN is typically 20 to 30% too narrow, by our tests.", "With spin–orbit coupling a gap in r²SCAN is usually too narrow, so it needn't be nearer the real one than the gap without."], "caution": "Some of these results are doubtful; see the notes after them.", "values": {"host_band_gap_eV": 3.68, "stable_charges": [2, 0, -2], "transition_levels": [{"charges": "+2/0", "above_valence_band_eV": 0.71, "below_conduction_band_eV": 2.97}, {"charges": "0/-2", "above_valence_band_eV": 3.14, "below_conduction_band_eV": 0.54}]}, "structure": {"cell": {"a": 7.913, "b": 4.233, "c": 10.558}, "sites": [["Pb", "4c", 0.1803, 0.25, 0.0794], ["O", "4c", 0.3858, 0.25, 0.4656], ["H", "4c", 0.3145, 0.25, 0.3911], ["I", "4c", 0.4483, 0.25, 0.819]], "relaxed_in": "r²SCAN", "starting_structure": "a calculated one from the Materials Project"}, "ground_state": {"method": "r²SCAN", "program": "our DFT code", "energy_above_hull_meV_per_atom": 0, "magnetic_order": "none"}, "notes_on_the_results": {"notes": ["VASP then ran HSE06 on seven of the defect's structures and on the perfect cell, with the atoms held. Those are the states that were stable in r²SCAN or might become so, and the hybrid hasn't tested any other charge. The valence-band top is the perfect cell's highest level, moved by r²SCAN's step from its k-point to the true top, and the gap of 3.7 eV is HSE06's by our DFT code. These values leave out spin–orbit coupling, which narrows the ground state's gap by 0.61 eV.", "As the Fermi level rises through the gap, the defect's charge goes from +2 to 0, then −2. (+2/0) lies 0.71 eV above the valence-band top and 2.97 eV below the conduction-band bottom. It takes more than one electron at once (negative U), and there the charge +1 lies 0.39 eV higher. (0/−2) lies 3.14 eV above the valence-band top and 0.54 eV below the conduction-band bottom. It takes more than one electron at once (negative U), and there the charge −1 lies 0.56 eV higher.", "Counting from the valence-band top, the study from r²SCAN's energies, in the same gap, has (+2/+1) at 0.58 eV; (+1/0) at 0.60 eV; (0/−2) at 3.13 eV. That study's energy at a charge of +1 isn't plain r²SCAN's, whose self-interaction tends to spread a carrier. The trapped hole's energy is taken from its orbital, as calculated in the same structure without that carrier.", "At a charge of 0, it has 1 H at 1.34 Å, where O had 1 H at 0.97 Å, and lies 0.3 Å off the site, and one H atom has moved 0.7 Å away from the defect's site. At a charge of −2, it has 3 Pb at 2.61 to 2.66 Å and 1 H at 2.86 Å, where O had 1 H at 0.97 Å and 3 Pb at 2.38 to 2.49 Å, and lies 0.5 Å off the site, and one H atom has moved 2.4 Å away from the defect's site. At a charge of +2, it has 1 H at 1.38 Å and 1 O at 1.67 Å, where O had 1 H at 0.97 Å, and lies 1.1 Å off the site, and one H atom has moved 1.9 Å off its site.", "With self-interaction taken out, the study in r²SCAN traps a hole 0.60 eV from the valence-band top, at a charge of +1. Methods can differ by half an eV or more on such a carrier, even on one structure.", "At a charge of +4 at least one starting structure didn't settle, or rearranged the whole cell, and is left out."]}, "run_times": {"this_property": ["Our DFT code, r²SCAN single point, 2 runs (16 atoms): 11 s (36 k-points) and 21 s (120 k-points) on 4 vCPUs (AMD EPYC).", "Our DFT code, HSE06 single point with band energies (16 atoms, 20 k-points, bands at 7 k-points): 1.8 min on 16 vCPUs (AMD EPYC).", "Our DFT code, r²SCAN single point with band energies (16 atoms, 72 k-points, bands at 4 k-points): 24 s on 4 vCPUs (Intel Xeon).", "Our DFT code, r²SCAN DFPT Γ-point phonons, permittivity and Born charges with their ground state (16 atoms, 36 k-points, further k-points of its own for the field's response): 91 s on 16 vCPUs (Intel Xeon).", "Our DFT code, r²SCAN DFPT Γ-point phonons with their ground state (16 atoms, 120 k-points): 77 s on 16 vCPUs (Intel Xeon).", "pydefect, finite-size charge corrections, 56 runs: 2 to 6 s each on 4 vCPUs, summing to 2.8 min.", "Its runs, timed or not, include those on the perfect crystal, and the semilocal search for the defect's structures."]}}